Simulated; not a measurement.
{"formula": "Ge2TeSe", "space_group": "R3m", "property": "point defect", "of": {"defect": "Te vacancy"}, "method": {"name": "DD-RSH-CAM supercell at one k-point, with the atoms held where r²SCAN+rVV10 left them after a search in PBEsol, and corrected for its size", "program": "VASP 6.6.1, with our DFT code for the band gap and the permittivities, and pydefect 0.10.1 for the correction", "known_error": "Seven anion vacancies' levels were 0.2 eV from measured ones on average."}, "notes": ["Charges from +2 to −2 were calculated, in a supercell of 48 atoms whose images lie 11.4 Å apart. There, at one mean-value k-point, away from Γ, VASP relaxed 15 defect structures with PBEsol, and then, with r²SCAN+rVV10, the best at each charge that the defect held. A relaxation stops, often at its first step in the second functional, once it is predicted to gain under 4 meV more in the first or 8 meV in the second, and that gain is counted. One that runs out of steps may have up to 50 meV left. The size correction (after Kumagai and Oba) uses a static permittivity of 16 to 26 by axis.", "Only the nearest neighbours are listed, so longer bonds may be left out.", "A shallow level's depth isn't the hybrid's own, since the model takes its mass and permittivity from the study in r²SCAN.", "The remaining notes are on the crystal's structure and ground state.", "With spin–orbit coupling a gap in r²SCAN+rVV10 is usually too narrow, so it needn't be nearer the real one than the gap without."], "caution": "Some of these results are doubtful; see the notes after them.", "values": {"host_band_gap_eV": 0.36, "stable_charges": [0, -1, -2], "transition_levels": [{"charges": "0/-1", "above_valence_band_eV": 0.01, "below_conduction_band_eV": 0.35, "kind": "shallow acceptor"}, {"charges": "-1/-2", "above_valence_band_eV": 0.04, "below_conduction_band_eV": 0.32, "kind": "shallow acceptor"}]}, "structure": {"cell": {"a": 3.941, "c": 23.933}, "sites": [["Ge", "3a", 0, 0, 0], ["Ge", "3a", 0, 0, 0.17], ["Te", "3a", 0, 0, 0.5681], ["Se", "3a", 0, 0, 0.3864]], "relaxed_in": "r²SCAN+rVV10", "starting_structure": "a calculated one from the Alexandria database"}, "ground_state": {"method": "r²SCAN+rVV10", "program": "our DFT code", "energy_above_hull_meV_per_atom": 85, "magnetic_order": "none"}, "notes_on_the_results": {"notes": ["VASP then ran DD-RSH-CAM on three of the defect's structures and on the perfect cell, with the atoms held. Those are the states that were stable in r²SCAN or might become so, and the hybrid hasn't tested any other charge. The valence-band top is the perfect cell's highest level, moved by r²SCAN's step from its k-point to the true top, and the gap of 0.4 eV is DD-RSH-CAM's by our DFT code. These values leave out spin–orbit coupling, which narrows the ground state's gap by 0.14 eV. DD-RSH-CAM's share of exact exchange falls from 100% at short range to 6% at long range, which is the inverse of the crystal's electronic permittivity, and is half way between at 0.4 Å.", "As the Fermi level rises through the gap, the defect's charge goes from 0 to −1, then −2. (0/−1) is shallow: no deeper state of its hole was found, and a hydrogen-like model with a calculated band mass of 0.4 free-electron masses binds it by roughly 0.011 eV. (−1/−2) is shallow: no deeper state of its hole was found, and a hydrogen-like model with a calculated band mass of 0.4 free-electron masses binds it by roughly 0.044 eV. No positive state was found to be stable in the gap.", "Counting from the valence-band top, the study from r²SCAN+rVV10's energies, in HSE06's gap of 0.5 eV, has (0/−1) shallow, about 0.011 eV from the valence-band top by a hydrogen-like model; (−1/−2) shallow, about 0.044 eV from the valence-band top by a hydrogen-like model.", "At a charge of −2, one Ge atom nearby moves 2.2 Å, and then has 1 Se at 2.56 Å and 3 Ge at 2.58 to 2.77 Å, while one other Ge atom moves 1.3 Å towards the site.", "At a charge of 0 at least one starting structure didn't settle, or rearranged the whole cell, and is left out.", "The remaining notes are on the crystal's structure and ground state.", "Another structure of this formula, one from the Materials Project in space group R-3m, whose strongest bonds, judged by their lengths, form a three-dimensional network, lies 11 meV per atom below the crystal.", "In r²SCAN+rVV10, a gap as narrow as this crystal's is often half the real one, or less."]}, "run_times": {"this_property": ["Our DFT code, r²SCAN DFPT permittivity and Born charges with their ground state (4 atoms, 256 k-points, 864-point k-mesh for the density and further k-points of its own for the field's response): 77 s on 4 vCPUs (AMD EPYC).", "Our DFT code, RPA@r²SCAN dielectric matrix at one q-point with its ground state (4 atoms, 4 k-points, 963 empty bands, 150 eV screening cutoff): 7 s on 16 vCPUs (AMD EPYC).", "Our DFT code, DD-RSH-CAM single point (4 atoms, 196 k-points): 42 s on 16 vCPUs (AMD EPYC).", "Our DFT code, DD-RSH-CAM's screened stand-in single point with band energies (4 atoms, 196 k-points, bands at 6 k-points): 98 s on 16 vCPUs (AMD EPYC).", "Our DFT code, r²SCAN single point, 2 runs (4 atoms): 5 s (100 k-points) and 7 s (432 k-points) on 4 vCPUs (AMD EPYC).", "Our DFT code, r²SCAN single point with band energies, 6 runs (4 atoms, 256 k-points): from 6 s (bands at 23 k-points) to 10 s (bands at 152 k-points) on 4 vCPUs (AMD EPYC), summing to 45 s.", "Our DFT code, HSE06 single point with band energies (4 atoms, 196 k-points, bands at 6 k-points): 80 s on 16 vCPUs (AMD EPYC).", "Our DFT code, r²SCAN DFPT Γ-point phonons, permittivity and Born charges with their ground state (4 atoms, 256 k-points, 864-point k-mesh for the density and further k-points of its own for the field's response): 37 s on 16 vCPUs (AMD EPYC).", "pydefect, finite-size charge corrections, 17 runs: 2 to 5 s each on 4 vCPUs (AMD EPYC), summing to 41 s.", "Its runs, timed or not, include those on the perfect crystal, and the semilocal search for the defect's structures."]}}